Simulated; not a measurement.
{"series": "Guests in place of Si at the metastable form of the coincidence interface of tetragonal MoSi2(110) with O-terminated α-quartz SiO2(0001)", "what_changes": "the guest", "about": "These values are gathered from the members' own records, and the series may have further members that aren't given here. A pair of members is compared in the methods that have both. The methods disagree on it if two put it in opposite orders, each by more than any stated margin, and it's otherwise too close to tell if one is within that margin. Signs are counted likewise. A percentage is null where the mean size is within the margin. Agreement between methods doesn't show that they're right.", "quantities": [{"quantity": "segregation energy, in eV: the guest's lowest form at the interface less its lowest in the bulk, so negative where it's bound", "methods_and_checks": ["r²SCAN relaxations, from a learned potential's search, with the other methods as single points on those structures, scaled to their own lattices. They're at 0 K, with one guest in a small periodic cell. A guest is kept to its named sort of site, in the bulk too, though it may prefer another. In our tests on 6 cases at interfaces, twice the area moved the lowest segregation energy by 0.04 eV on average (8% of the mean size, and at most 0.11 eV), and the change in the work of separation by 0.07 eV on average (8% of the mean size, and at most 0.18 eV). Harder searches on other potentials found a form over 0.05 eV lower, in the bulk or at the interface, in none of 20 random cases, and on the faces in 4 of 20. None of those tests had a compound wire or SiO2. The perfect crystal's energy, from which a segregation energy counts, is corrected to a cell of 432 sites, by a method's own change there, or else by that of r²SCAN (or RPBE, for RPBE+D4). In MoSi2 and WSi2 a defect's energy can converge slowly with the cell's size. So a weak binding's sign may differ at a lower coverage. Too few measurements could be compared to pass or fail our segregation energies at interfaces. Against the only one, a loosely measured enthalpy at Al's interface with Al₂O₃, r²SCAN bound the guest too weakly, by 57% of the measured size. The clean interface already has Mo near a site of the crystal's Si (1.1 Å from the plane). Sites here are named by their atoms in the clean cell. So a guest or vacancy in such an atom's place is really on the other sublattice, and its binding includes that antisite's removal, while the other element in its place restores the crystal's order."], "members": [{"member": "B in place of Si", "note": "The clean interface is only metastable. In r²SCAN, at the interface, the cell without the guest is magnetic, which may be an artefact.", "r²SCAN": -1.16, "PBEsol": -1.14, "RPBE": -1.17}, {"member": "S in place of Si", "note": "The clean interface is only metastable. In r²SCAN, at the interface, the cell without the guest is magnetic, which may be an artefact.", "r²SCAN": -2.49, "PBEsol": -2.05, "RPBE": -2.39}, {"member": "Cl in place of Si", "note": "The clean interface is only metastable. In r²SCAN, at the interface, the cell without the guest is magnetic, which may be an artefact.", "r²SCAN": -4.51, "PBEsol": -3.77, "RPBE": -4.0}, {"member": "As in place of Si", "note": "The clean interface is only metastable. In r²SCAN, at the interface, the final single point has forces of up to 0.32 eV/Å, so the form may lie somewhat lower. In r²SCAN, at the interface, the cell without the guest is magnetic, which may be an artefact.", "r²SCAN": -0.98, "PBEsol": -0.84, "RPBE": -0.94}, {"member": "Mo in place of Si", "note": "The clean interface is only metastable. In r²SCAN, at the interface, the cell without the guest is magnetic, which may be an artefact.", "r²SCAN": -3.09, "PBEsol": -3.04, "RPBE": -2.92}, {"member": "Sb in place of Si", "note": "The clean interface is only metastable. In r²SCAN, at the interface, the cell without the guest is magnetic, which may be an artefact.", "r²SCAN": -1.87, "PBEsol": -1.75, "RPBE": -1.66}], "agreement": {"margin": 0.05, "all methods": {"on_each_member's_sign": {"agree": 6, "disagree": 0}, "on_each_pair's_order": {"agree": 15, "disagree": 0}}, "PBEsol against r²SCAN": {"on_each_member's_sign": {"agree": 6, "disagree": 0}, "on_each_pair's_order": {"agree": 15, "disagree": 0}, "mean_difference": 0.252, "mean_absolute_difference_as_percent_of_the_mean_size": 10.7, "mean_absolute_difference_in_changes_between_members_as_percent_of_their_mean_size": 19.9}, "RPBE against r²SCAN": {"on_each_member's_sign": {"agree": 6, "disagree": 0}, "on_each_pair's_order": {"agree": 15, "disagree": 0}, "mean_difference": 0.17, "mean_absolute_difference_as_percent_of_the_mean_size": 7.4, "mean_absolute_difference_in_changes_between_members_as_percent_of_their_mean_size": 13.2}}}, {"quantity": "change in the ideal work of separation, in eV for each guest, when the interface is parted into two free faces, with the guest on the face of the wire", "methods_and_checks": ["r²SCAN relaxations, from a learned potential's search, with the other methods as single points on those structures, scaled to their own lattices. They're at 0 K, with one guest in a small periodic cell. A guest is kept to its named sort of site, in the bulk too, though it may prefer another. In our tests on 6 cases at interfaces, twice the area moved the lowest segregation energy by 0.04 eV on average (8% of the mean size, and at most 0.11 eV), and the change in the work of separation by 0.07 eV on average (8% of the mean size, and at most 0.18 eV). Harder searches on other potentials found a form over 0.05 eV lower, in the bulk or at the interface, in none of 20 random cases, and on the faces in 4 of 20. None of those tests had a compound wire or SiO2. This sort missed its lab check, of the sign of a guest's effect on adhesion. With the guest in the lowest form that counted on either face, r²SCAN (in some cases r²SCAN+rVV10) had the right sign in 12 of 13 cases where it lowers a measured adhesion, and in 6 of 11 where it raises one (3 of 11 before we found values on oxides' faces unsound, and stopped counting them). With the guest kept on the wire's face those were 9 of 13 and 9 of 11. Most of the measurements are loose, and a bare face can be far more reactive than a real one. The clean interface already has Mo near a site of the crystal's Si (1.1 Å from the plane). Sites here are named by their atoms in the clean cell. So a guest or vacancy in such an atom's place is really on the other sublattice, and its binding includes that antisite's removal, while the other element in its place restores the crystal's order."], "members": [{"member": "B in place of Si", "note": "The clean interface is only metastable. In r²SCAN, at the interface, the cell without the guest is magnetic, which may be an artefact. A form on the faces that relaxed about 0.6 eV lower isn't counted, since in it the guest and another defect lie apart. In r²SCAN, PBEsol and RPBE, on the faces, the cell without the guest is magnetic, and the guest can change its moments. The clean MoSi2 parts more easily within itself, so this isn't where the joint would break, and its own atoms may also gain by staying on the other face. So its faces are metastable, and the value of a guest that disturbs them is unsure by up to about 1.0 eV. The bare oxygen-rich face is far more reactive than a real one, and the lowest way of pairing its oxygens wasn't searched for.", "r²SCAN": -0.07, "PBEsol": -0.08, "RPBE": 0.07}, {"member": "S in place of Si", "note": "The clean interface is only metastable. In r²SCAN, at the interface, the cell without the guest is magnetic, which may be an artefact. In r²SCAN, PBEsol and RPBE, on the faces, the cell without the guest is magnetic, and the guest can change its moments. The clean MoSi2 parts more easily within itself, so this isn't where the joint would break, and its own atoms may also gain by staying on the other face. So its faces are metastable, and the value of a guest that disturbs them is unsure by up to about 1.0 eV. The bare oxygen-rich face is far more reactive than a real one, and the lowest way of pairing its oxygens wasn't searched for.", "r²SCAN": -1.55, "PBEsol": -1.6, "RPBE": -1.45}, {"member": "Cl in place of Si", "note": "The clean interface is only metastable. In r²SCAN, at the interface, the cell without the guest is magnetic, which may be an artefact. In r²SCAN, PBEsol and RPBE, on the faces, the cell without the guest is magnetic, and the guest can change its moments. The clean MoSi2 parts more easily within itself, so this isn't where the joint would break, and its own atoms may also gain by staying on the other face. So its faces are metastable, and the value of a guest that disturbs them is unsure by up to about 1.0 eV. The bare oxygen-rich face is far more reactive than a real one, and the lowest way of pairing its oxygens wasn't searched for.", "r²SCAN": -2.3, "PBEsol": -2.47, "RPBE": -2.31}, {"member": "As in place of Si", "note": "The clean interface is only metastable. In r²SCAN, at the interface, the final single point has forces of up to 0.32 eV/Å, so the form may lie somewhat lower. In r²SCAN, at the interface, the cell without the guest is magnetic, which may be an artefact. In r²SCAN, PBEsol and RPBE, on the faces, the cell without the guest is magnetic, and the guest can change its moments. The clean MoSi2 parts more easily within itself, so this isn't where the joint would break, and its own atoms may also gain by staying on the other face. So its faces are metastable, and the value of a guest that disturbs them is unsure by up to about 1.0 eV. The bare oxygen-rich face is far more reactive than a real one, and the lowest way of pairing its oxygens wasn't searched for.", "r²SCAN": -1.44, "PBEsol": -1.35, "RPBE": -1.32}, {"member": "Mo in place of Si", "note": "The clean interface is only metastable. In r²SCAN, at the interface, the cell without the guest is magnetic, which may be an artefact. In r²SCAN, PBEsol and RPBE, on the faces, the cell without the guest is magnetic, and the guest can change its moments. The clean MoSi2 parts more easily within itself, so this isn't where the joint would break, and its own atoms may also gain by staying on the other face. So its faces are metastable, and the value of a guest that disturbs them is unsure by up to about 1.0 eV. The bare oxygen-rich face is far more reactive than a real one, and the lowest way of pairing its oxygens wasn't searched for.", "r²SCAN": -0.06, "PBEsol": -0.12, "RPBE": -0.09}, {"member": "Sb in place of Si", "note": "The clean interface is only metastable. In r²SCAN, at the interface, the cell without the guest is magnetic, which may be an artefact. In r²SCAN, PBEsol and RPBE, on the faces, the cell without the guest is magnetic, and the guest can change its moments. The clean MoSi2 parts more easily within itself, so this isn't where the joint would break, and its own atoms may also gain by staying on the other face. So its faces are metastable, and the value of a guest that disturbs them is unsure by up to about 1.0 eV. The bare oxygen-rich face is far more reactive than a real one, and the lowest way of pairing its oxygens wasn't searched for.", "r²SCAN": -1.62, "PBEsol": -1.53, "RPBE": -1.64}], "agreement": {"margin": 0.05, "all methods": {"on_each_member's_sign": {"agree": 5, "disagree": 1}, "on_each_pair's_order": {"agree": 13, "disagree": 1, "too_close_to_tell": 1}}, "PBEsol against r²SCAN": {"on_each_member's_sign": {"agree": 6, "disagree": 0}, "on_each_pair's_order": {"agree": 13, "disagree": 1, "too_close_to_tell": 1}, "mean_difference": -0.0183, "mean_absolute_difference_as_percent_of_the_mean_size": 6.7, "mean_absolute_difference_in_changes_between_members_as_percent_of_their_mean_size": 11.2}, "RPBE against r²SCAN": {"on_each_member's_sign": {"agree": 5, "disagree": 1}, "on_each_pair's_order": {"agree": 14, "disagree": 0, "too_close_to_tell": 1}, "mean_difference": 0.05, "mean_absolute_difference_as_percent_of_the_mean_size": 6.0, "mean_absolute_difference_in_changes_between_members_as_percent_of_their_mean_size": 8.6}}}]}